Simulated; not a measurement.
{"material": "Al(001) on YAlO₃(001) (orthorhombic perovskite structure)", "family": "metal films on oxides and halides", "design": {"metal": "Al(001)", "substrate": "YAlO3(001)"}, "interface": "Al(001) on YAlO₃(001) (orthorhombic perovskite structure)", "metal_structure": "fcc", "model": "A clean film on a clean face, at 0 K. It is strained to a common cell with at least six of its atoms to a layer, and never to a smaller one or a multiple of that, even where the two lattices match, so it usually meets the face at many different sites. The work of adhesion is the work to part them, or twice the metal's surface energy if that is less. The contact angle follows from it by the Young–Dupré equation.", "method": "r²SCAN+rVV10 with PAW at 450 eV, in the DFT code. The learned potential PET-MAD searched for the face's reconstruction and the film's placing, and DFT relaxed the lowest that it found, with the ceramic's lower half held and the film's outer layers rigid. There is no dipole correction. Each material's crystal and surface energy, and an insulator's band edges, were calculated once beforehand, and aren't among this design's timed runs.", "check_against_measurements": {"summary": "The work of adhesion was compared with published wetting, mostly read at second hand (Harding 1970, Ogino 1973, Li 1992, Gladkikh 2015, and others). Nearly all is of liquid drops, whose works were divided by 0.78, the median ratio of the liquids' measured tensions to the calculated surface energies. On 46 pairs, changes were 0.73 J/m² off, against 0.84 for predicting none, but changes of substrate alone were no better than predicting none, and Fe, Co and Ni on silica came out about 1 J/m² too low. So the least change is supported only for a change of metal. A single contact angle, fitted to all pairs, does better, at 0.60. Pairs that reacted in the laboratory were left out, though some are allowed here, such as Ti on MgO. The angle was not scored, and the height and the barrier are unchecked. Three pairs that were found later, on Y₂O₃ and BaTiO₃, were missed by 0.4 to 0.6 J/m², and leave those figures nearly as they are. Only 16 of the listed crystals were compared, so the rest are unchecked, as are films of Sb, Bi and compounds.", "properties": {"work of adhesion": {"bar": "missed, with an error in a change of 0.73 J/m² where at most 0.45 was allowed, and 73% of signs right where 80% were needed", "least_change_taken_as_resolved": "0.8 J/m²"}}, "failed": {"a work of adhesion's change between two substrates": "an error in a change of 0.68 J/m², against a bar of 0.45 and 0.60 for predicting no change"}}, "caution": "Some of these results are doubtful; see the notes after them.", "work_of_adhesion_J_per_m2": 1.43, "work_to_part_J_per_m2": 1.43, "work_to_part_before_sides_relax_J_per_m2": 2.07, "work_to_part_by_PET_MAD_J_per_m2": 1.22, "given_back_as_sides_relax_J_per_m2": {"film": 0.18, "ceramic": 0.46}, "contact_angle_degrees": 79, "metal_surface_energy_J_per_m2": 1.2, "ceramic_surface_energy_mean_of_both_faces_J_per_m2": 2.05, "first_layer_above_highest_ceramic_atom_angstrom": 1.87, "first_layer_to_nearest_ceramic_atom": {"Al–O": {"least_angstrom": 1.81, "mean_angstrom": 2.58, "film_atoms": 10, "film_atoms_near_the_least": 5, "near_means_within_angstrom": 0.35}, "Al–Y": {"least_angstrom": 3.04, "mean_angstrom": 3.31, "film_atoms": 10, "film_atoms_near_the_least": 9, "near_means_within_angstrom": 0.35}, "Al–Al": {"least_angstrom": 3.14, "mean_angstrom": 3.41, "film_atoms": 10, "film_atoms_near_the_least": 9, "near_means_within_angstrom": 0.35}}, "in_the_top_angstrom_of_a_cell_of_the_bare_face": "3 O, 2 Y and 2 Al", "area_angstrom2": 78.2, "film_principal_strains": [0.0439, -0.0587], "angle_as_laid_between_film_shortest_in_plane_bond_and_face_shortest_repeat_degrees": 0.0, "k_mesh": [5, 2, 1], "electron_barrier_with_HSE06_edges_eV": 2.86, "ceramic_HSE06_gap_on_its_mesh_eV": 7.38, "barrier_range_over_the_middle_atoms_eV": 0.58, "barrier_definition": "The bulk's HSE06 conduction edge, lined up on the electrostatic potential at the slab's middle atoms, less the slab's r²SCAN+rVV10 Fermi level. The range is the span of those atoms' line-ups. That span is between single sites of a thin, relaxed slab, and isn't the mean's error. In 173 test designs the innermost atoms alone moved the mean by at most about 0.25 eV.", "bulk_HSE06_and_r2SCAN_edges_seconds_on_16_CPUs": 37, "crystals": ["YAlO₃ is indexed in Pnma, with a = 5.310 Å, b = 7.362 Å, c = 5.168 Å, as DFT relaxed it. It started from the Materials Project's entry mp-3792, which PET-MAD relaxed first."], "structure_relaxed_by_PET_MAD": {"cell_angstrom": [[5.31, 0.0, 0.0], [0.0, 14.724, 0.0], [0.0, 0.0, 28.802]], "elements": ["O", "O", "O", "O", "O", "O", "Y", "Y", "Al", "Al", "Al", "Al", "Y", "Y", "O", "O", "O", "O", "O", "O", "O", "O", "O", "O", "O", "O", "Y", "Y", "Al", "Al", "Al", "Al", "Y", "Y", "O", "O", "O", "O", "O", "O", "O", "O", "O", "O", "O", "O", "Y", "Y", "Al", "Al", "Al", "Al", "Y", "Y", "O", "O", "O", "O", "O", "O", "O", "O", "O", "O", "O", "O", "Y", "Y", "Al", "Al", "Al", "Al", "Y", "Y", "O", "O", "O", "O", "O", "O", "Al", "Al", "Al", "Al", "Al", "Al", "Al", "Al", "Al", "Al", "Al", "Al", "Al", "Al", "Al", "Al", "Al", "Al", "Al", "Al", "Al", "Al", "Al", "Al", "Al", "Al", "Al", "Al", "Al", "Al", "Al", "Al", "Al", "Al", "Al", "Al", "Al", "Al", "Al", "Al"], "positions_angstrom": [[4.372, 0.128, 5.5], [4.372, 7.49, 5.5], [4.372, 3.552, 5.5], [4.372, 10.914, 5.5], [2.663, 5.521, 6.019], [2.663, 12.883, 6.019], [0.112, 1.84, 6.329], [0.112, 9.202, 6.329], [2.821, 14.673, 6.464], [2.821, 7.311, 6.464], [2.821, 3.731, 6.464], [2.821, 11.093, 6.464], [5.104, 5.521, 6.278], [5.104, 12.883, 6.278], [2.458, 1.84, 6.543], [2.458, 9.202, 6.543], [1.14, 3.955, 7.418], [1.14, 11.317, 7.418], [1.14, 7.088, 7.418], [1.14, 14.45, 7.418], [3.743, 7.078, 8.01], [3.743, 14.44, 8.01], [3.744, 3.965, 8.01], [3.744, 11.327, 8.01], [5.176, 1.84, 8.546], [5.176, 9.202, 8.546], [2.369, 5.521, 8.914], [2.369, 12.883, 8.914], [0.015, 14.723, 8.976], [0.015, 7.361, 8.976], [0.015, 3.682, 8.976], [0.015, 11.044, 8.976], [2.898, 1.84, 9.026], [2.898, 9.202, 9.026], [0.138, 5.521, 9.398], [0.138, 12.884, 9.398], [1.557, 3.358, 10.051], [1.557, 10.72, 10.051], [1.557, 0.323, 10.051], [1.557, 7.685, 10.051], [4.223, 0.299, 10.567], [4.204, 7.686, 10.559], [4.204, 3.356, 10.56], [4.223, 10.744, 10.566], [2.787, 5.522, 11.176], [2.792, 12.884, 11.185], [0.276, 1.857, 11.485], [0.276, 9.186, 11.483], [2.653, 14.718, 11.601], [2.633, 7.347, 11.599], [2.633, 3.696, 11.599], [2.652, 11.051, 11.6], [5.037, 5.522, 11.628], [5.033, 12.885, 11.574], [2.536, 1.815, 12.038], [2.535, 9.229, 12.036], [1.021, 3.885, 12.516], [1.081, 11.411, 12.64], [1.021, 7.158, 12.515], [1.081, 14.359, 12.641], [3.672, 7.056, 13.256], [3.744, 14.405, 13.244], [3.673, 3.99, 13.257], [3.744, 11.363, 13.245], [5.112, 1.862, 13.788], [5.112, 9.184, 13.785], [2.565, 5.523, 14.59], [2.395, 12.885, 14.267], [0.042, 14.763, 14.103], [0.072, 7.306, 14.055], [0.071, 3.739, 14.057], [0.042, 11.006, 14.102], [2.886, 1.912, 14.241], [2.885, 9.136, 14.239], [0.197, 5.523, 14.382], [0.06, 12.883, 14.768], [1.525, 3.461, 15.155], [1.553, 10.74, 15.092], [1.554, 0.303, 15.092], [1.526, 7.586, 15.151], [5.114, 12.885, 16.638], [4.15, 10.037, 17.228], [4.067, 7.012, 17.177], [4.071, 4.017, 17.174], [4.152, 15.714, 17.23], [7.875, 12.882, 17.398], [6.799, 10.443, 16.907], [6.714, 7.529, 16.978], [6.718, 3.526, 16.983], [6.803, 15.325, 16.909], [5.534, 14.269, 19.194], [5.532, 11.494, 19.19], [5.48, 8.556, 19.227], [5.576, 5.523, 19.014], [5.477, 2.486, 19.226], [2.885, 14.493, 19.388], [2.883, 11.262, 19.384], [2.826, 8.416, 19.222], [2.889, 5.513, 19.242], [2.823, 2.611, 19.218], [4.198, 12.882, 21.308], [4.198, 9.937, 21.308], [4.198, 6.992, 21.308], [4.198, 4.047, 21.308], [4.198, 15.826, 21.308], [6.853, 12.882, 21.308], [6.853, 9.937, 21.308], [6.853, 6.992, 21.308], [6.853, 4.047, 21.308], [6.853, 15.826, 21.308], [5.526, 14.354, 23.302], [5.526, 11.409, 23.302], [5.526, 8.464, 23.302], [5.526, 5.52, 23.302], [5.526, 2.575, 23.302], [2.87, 14.354, 23.302], [2.87, 11.409, 23.302], [2.87, 8.464, 23.302], [2.87, 5.52, 23.302], [2.87, 2.575, 23.302]]}, "structure_relaxed_by_DFT": {"cell_angstrom": [[5.31, 0.0, 0.0], [0.0, 14.724, 0.0], [0.0, 0.0, 28.802]], "elements": ["O", "O", "O", "O", "O", "O", "Y", "Y", "Al", "Al", "Al", "Al", "Y", "Y", "O", "O", "O", "O", "O", "O", "O", "O", "O", "O", "O", "O", "Y", "Y", "Al", "Al", "Al", "Al", "Y", "Y", "O", "O", "O", "O", "O", "O", "O", "O", "O", "O", "O", "O", "Y", "Y", "Al", "Al", "Al", "Al", "Y", "Y", "O", "O", "O", "O", "O", "O", "O", "O", "O", "O", "O", "O", "Y", "Y", "Al", "Al", "Al", "Al", "Y", "Y", "O", "O", "O", "O", "O", "O", "Al", "Al", "Al", "Al", "Al", "Al", "Al", "Al", "Al", "Al", "Al", "Al", "Al", "Al", "Al", "Al", "Al", "Al", "Al", "Al", "Al", "Al", "Al", "Al", "Al", "Al", "Al", "Al", "Al", "Al", "Al", "Al", "Al", "Al", "Al", "Al", "Al", "Al", "Al", "Al"], "positions_angstrom": [[4.372, 0.128, 5.5], [4.372, 7.49, 5.5], [4.372, 3.552, 5.5], [4.372, 10.914, 5.5], [2.663, 5.521, 6.019], [2.663, 12.883, 6.019], [0.112, 1.84, 6.329], [0.112, 9.202, 6.329], [2.821, 14.673, 6.464], [2.821, 7.311, 6.464], [2.821, 3.731, 6.464], [2.821, 11.093, 6.464], [5.104, 5.521, 6.278], [5.104, 12.883, 6.278], [2.458, 1.84, 6.543], [2.458, 9.202, 6.543], [1.14, 3.955, 7.418], [1.14, 11.317, 7.418], [1.14, 7.088, 7.418], [1.14, 14.45, 7.418], [3.743, 7.078, 8.01], [3.743, 14.44, 8.01], [3.744, 3.965, 8.01], [3.744, 11.327, 8.01], [5.176, 1.84, 8.546], [5.176, 9.202, 8.546], [2.369, 5.521, 8.914], [2.369, 12.883, 8.914], [0.015, 14.723, 8.976], [0.015, 7.361, 8.976], [0.015, 3.682, 8.976], [0.015, 11.044, 8.976], [2.898, 1.84, 9.026], [2.898, 9.202, 9.026], [0.138, 5.521, 9.398], [0.138, 12.884, 9.398], [1.557, 3.358, 10.051], [1.557, 10.72, 10.051], [1.557, 0.323, 10.051], [1.557, 7.685, 10.051], [4.219, 0.305, 10.538], [4.204, 7.693, 10.534], [4.204, 3.35, 10.534], [4.219, 10.738, 10.537], [2.786, 5.521, 11.151], [2.784, 12.884, 11.16], [0.279, 1.852, 11.494], [0.279, 9.191, 11.494], [2.658, 14.717, 11.6], [2.644, 7.348, 11.593], [2.644, 3.694, 11.593], [2.658, 11.051, 11.6], [5.04, 5.521, 11.663], [5.028, 12.884, 11.587], [2.546, 1.816, 12.015], [2.546, 9.228, 12.015], [1.034, 3.872, 12.506], [1.074, 11.39, 12.606], [1.034, 7.172, 12.506], [1.074, 14.377, 12.607], [3.689, 7.049, 13.207], [3.749, 14.406, 13.197], [3.689, 3.994, 13.207], [3.749, 11.361, 13.197], [5.119, 1.867, 13.779], [5.119, 9.176, 13.779], [2.61, 5.522, 14.571], [2.413, 12.884, 14.284], [0.053, 14.762, 14.074], [0.092, 7.307, 14.05], [0.092, 3.736, 14.05], [0.053, 11.005, 14.074], [2.897, 1.91, 14.225], [2.897, 9.133, 14.224], [0.195, 5.522, 14.326], [0.041, 12.884, 14.716], [1.546, 3.482, 15.156], [1.567, 10.745, 15.058], [1.567, 0.299, 15.059], [1.546, 7.562, 15.154], [5.142, 12.881, 16.586], [4.135, 10.077, 17.174], [4.133, 6.996, 17.155], [4.131, 4.042, 17.155], [4.137, 15.685, 17.174], [7.875, 12.882, 17.318], [6.777, 10.476, 16.86], [6.788, 7.585, 16.962], [6.784, 3.462, 16.964], [6.778, 15.289, 16.861], [5.52, 14.29, 19.154], [5.52, 11.473, 19.154], [5.498, 8.545, 19.14], [5.496, 5.517, 19.067], [5.489, 2.494, 19.143], [2.865, 14.442, 19.32], [2.865, 11.319, 19.32], [2.858, 8.44, 19.177], [2.821, 5.516, 19.105], [2.85, 2.592, 19.171], [4.189, 12.879, 21.177], [4.189, 9.934, 21.177], [4.189, 6.989, 21.177], [4.189, 4.044, 21.177], [4.189, 15.824, 21.177], [6.844, 12.879, 21.177], [6.844, 9.934, 21.177], [6.844, 6.989, 21.177], [6.844, 4.044, 21.177], [6.844, 15.824, 21.177], [5.517, 14.352, 23.172], [5.517, 11.407, 23.172], [5.517, 8.462, 23.172], [5.517, 5.517, 23.172], [5.517, 2.572, 23.172], [2.861, 14.352, 23.172], [2.861, 11.407, 23.172], [2.861, 8.462, 23.172], [2.861, 5.517, 23.172], [2.861, 2.572, 23.172]]}, "notes_on_the_results": {"warnings": ["The first layer's atoms have moved sideways against one another by 0.6 Å in rms, so that layer has turned or rearranged under the rest of the film, and the results are for that structure. In PET-MAD this placing takes 1.22 J/m² to part, against a median of 1.18 for all 16."]}, "run_times": ["search of a film's placings with PET-MAD (120 atoms): 122 s on 16 vCPUs (AMD EPYC).", "r²SCAN+rVV10 relaxation of a slab, 5 runs (40 to 120 atoms): 53 to 348 s each on 16 vCPUs (AMD EPYC, Intel Xeon).", "r²SCAN+rVV10 levels of a slab (120 atoms): 68 s on 16 vCPUs (AMD EPYC)."]}